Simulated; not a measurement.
{"material": "amorphous Ga₃₁Zn₃₀Sn₂₄In₁₅ oxide", "family": "amorphous oxide semiconductors", "design": {"base": "Zn", "second": "Ga", "second_percent": 31, "third": "In", "third_percent": 15, "fourth": "Sn", "fourth_percent": 24}, "nominal_atomic_percent": {"Ga": 12.55, "In": 6.07, "O": 59.51, "Sn": 9.72, "Zn": 12.15}, "method": "One cell of this glass, which learned potentials quenched from the melt and DFT then relaxed. One cell's values scatter about the glass's. Springs kept the hot anions from pairing. So fast a quench leaves more disorder than a real glass has, and the composition may really crystallise or unmix. VASP then calculated the cells in r²SCAN+rVV10 at one k-point, without spin. A cell counts as relaxed if no force is over 0.15 eV/Å. A learned potential proposes how the ions follow a strain or a field, and directions in which it slides are pinned. That can leave one cell's modulus a fifth too high. The moduli are Voigt's averages, an upper bound. Neighbours are counted within 1.32 times the cation's usual distance to its three nearest anions, and their means are over the cations. The mean bond length averages each kind of bond's median. The formation energy is from the elements' crystals and molecules, whose runs had their own cutoff and k-meshes, with no correction. The electrons' responses are plain r²SCAN's. The spectrum is of independent electrons on a finer mesh, with the empty bands raised by HSE06's shift. Tauc's line is fitted where α is 30,000 to 200,000 per cm, and no gap is given where it ends well below the cells' lowest transitions. The index is at 633 nm, from ε∞ in a finite field, with that spectrum's dispersion.", "check_against_measurements": {"summary": "Against measurements on dense films and bulk glasses of oxides and oxynitrides, this method's mean error, and its root-mean-square error in a change, were: density 1% low and 5% (45 cases); Young's modulus 18% low and 21% (29 cases); index 1% high and 3% (34 cases); dielectric constant κ 3% low and 37% (76 cases); Tauc gap 13% low and 23% (31 cases, and 1 with no value). Over amorphous materials of all sorts, they were 1% high and 2% for 50 bond lengths, and 1% high and 13% for 53 coordination numbers. No formation energy or thermal conductivity was compared.", "properties": {"density": {"bar": "met", "least_change_taken_as_resolved": "12%"}, "Young's modulus": {"bar": "missed, with an error in a change of 21% (23% among films), against a bar of 11% and 64% for predicting no change", "least_change_taken_as_resolved": "26%"}, "refractive index": {"bar": "missed, with an error in a change of 4.1% among films, against a bar of 3.5% and 19% for predicting no change", "least_change_taken_as_resolved": "7%"}, "dielectric constant κ": {"bar": "missed, with an error in a change of 37% (45% among films), against a bar of 15% and 90% for predicting no change", "least_change_taken_as_resolved": "57%"}, "mean bond length": {"bar": "missed, with an error in a change of 2.7% among films, against a bar of 2% and 22% for predicting no change", "least_change_taken_as_resolved": "4%"}, "mean coordination number": {"bar": "missed, with an error in a change of 13% (15% among films), against a bar of 10% and 69% for predicting no change", "least_change_taken_as_resolved": "17%"}}}, "atoms_in_the_cell": {"Ga": 12, "In": 6, "O": 59, "Sn": 10, "Zn": 12}, "density_g_per_cm3": 6.07, "youngs_modulus_gpa": 116.469, "mean_coordination": 4.925, "mean_bond_length_angstrom": 2.012, "formation_energy_ev_per_atom": -1.794, "bulk_modulus_gpa": 103.592, "shear_modulus_gpa": 44.365, "failures": [], "structure_from_the_learned_potential": {"cubic_cell_side_angstrom": 10.688, "positions_angstrom": {"Ga": [[1.928, 6.868, 0.492], [0.523, 2.197, 6.128], [6.088, 9.539, 2.164], [3.923, 9.497, 10.37], [6.499, 4.961, 7.036], [3.052, 9.591, 2.705], [9.918, 5.26, 10.18], [10.055, 2.35, 0.5], [8.923, 10.126, 3.336], [1.076, 1.765, 2.878], [7.273, 0.539, 0.042], [4.087, 1.51, 1.678]], "In": [[0.79, 7.429, 4.475], [1.198, 7.638, 7.826], [5.534, 10.04, 5.214], [3.74, 7.062, 5.853], [1.466, 0.814, 9.047], [8.955, 7.173, 7.51]], "O": [[10.577, 6.768, 6.197], [10.479, 2.962, 2.161], [9.159, 0.527, 4.861], [0.758, 0.594, 7.1], [7.302, 0.352, 1.9], [3.461, 3.894, 5.161], [2.841, 8.74, 1.022], [10.294, 5.95, 8.539], [9.326, 3.571, 10.028], [6.909, 3.522, 1.305], [7.743, 6.017, 6.121], [4.142, 2.792, 0.344], [5.517, 5.712, 10.548], [6.074, 8.024, 1.173], [7.145, 9.33, 3.798], [7.206, 7.136, 8.623], [7.933, 8.878, 6.534], [3.818, 0.527, 5.248], [6.458, 1.201, 4.794], [1.363, 1.535, 4.663], [10.422, 0.444, 2.384], [7.65, 6.468, 3.203], [2.195, 8.6, 6.135], [4.833, 8.381, 9.206], [8.652, 1.516, 7.264], [0.924, 5.213, 0.207], [9.472, 8.307, 4.112], [10.144, 8.933, 8.002], [0.607, 10.007, 10.247], [9.92, 3.446, 5.59], [4.945, 10.632, 0.913], [5.13, 5.447, 3.232], [1.411, 9.185, 3.396], [6.953, 4.149, 8.639], [2.345, 3.333, 2.334], [5.748, 10.532, 7.288], [6.434, 3.485, 5.903], [0.478, 7.572, 1.323], [2.689, 6.533, 4.113], [9.052, 1.039, 10.344], [10.506, 5.838, 3.317], [8.026, 3.261, 3.696], [3.152, 5.71, 1.356], [2.244, 5.929, 6.912], [6.36, 1.79, 9.687], [1.178, 2.286, 10.485], [2.498, 0.641, 2.11], [1.301, 3.375, 7.34], [4.862, 2.376, 3.112], [5.597, 7.999, 5.831], [9.133, 9.048, 1.657], [8.737, 6.256, 0.505], [4.654, 9.275, 3.374], [7.503, 9.701, 9.675], [2.419, 7.355, 9.477], [3.388, 0.191, 9.261], [3.366, 4.516, 9.299], [4.217, 2.495, 7.26], [4.781, 5.643, 7.247]], "Sn": [[9.335, 7.083, 2.238], [0.504, 9.556, 1.478], [3.17, 4.197, 7.311], [3.272, 4.788, 3.332], [4.763, 2.319, 5.23], [2.393, 3.873, 0.29], [7.53, 7.619, 4.869], [5.877, 3.745, 10.334], [8.096, 2.247, 5.469], [6.44, 8.905, 8.099]], "Zn": [[4.896, 1.135, 8.443], [9.458, 9.827, 9.613], [0.202, 4.948, 6.834], [8.213, 2.566, 8.776], [6.802, 2.061, 2.687], [9.805, 4.098, 3.606], [2.071, 10.519, 5.635], [4.984, 6.548, 1.639], [6.873, 4.696, 2.912], [7.067, 7.038, 10.533], [4.223, 6.44, 9.176], [9.396, 10.366, 6.676]]}}, "structure_relaxed_by_dft": {"cubic_cell_side_angstrom": 10.671, "positions_angstrom": {"Ga": [[1.938, 6.862, 0.502], [0.513, 2.183, 6.125], [6.082, 9.518, 2.172], [3.93, 9.483, 10.355], [6.489, 4.974, 7.03], [3.047, 9.566, 2.714], [9.897, 5.232, 10.166], [10.026, 2.317, 0.522], [8.891, 10.152, 3.297], [1.084, 1.782, 2.868], [7.245, 0.509, 0.042], [4.082, 1.517, 1.676]], "In": [[0.787, 7.425, 4.471], [1.201, 7.618, 7.813], [5.524, 10.023, 5.212], [3.739, 7.046, 5.831], [1.455, 0.821, 9.022], [8.942, 7.16, 7.508]], "O": [[10.546, 6.768, 6.182], [10.454, 2.98, 2.171], [9.148, 0.544, 4.844], [0.745, 0.563, 7.08], [7.321, 0.353, 1.921], [3.439, 3.888, 5.152], [2.863, 8.705, 1.026], [10.273, 5.92, 8.522], [9.288, 3.545, 10.032], [6.9, 3.529, 1.307], [7.745, 6.007, 6.094], [4.143, 2.798, 0.34], [5.508, 5.704, 10.534], [6.054, 8.022, 1.151], [7.132, 9.32, 3.8], [7.173, 7.095, 8.581], [7.934, 8.872, 6.521], [3.808, 0.527, 5.216], [6.448, 1.198, 4.787], [1.365, 1.54, 4.654], [10.403, 0.472, 2.35], [7.628, 6.482, 3.18], [2.203, 8.58, 6.12], [4.815, 8.37, 9.167], [8.649, 1.514, 7.249], [0.919, 5.207, 0.222], [9.459, 8.311, 4.092], [10.132, 8.905, 8.007], [0.632, 9.98, 10.224], [9.902, 3.46, 5.599], [4.972, 10.628, 0.912], [5.128, 5.449, 3.258], [1.395, 9.187, 3.403], [6.944, 4.144, 8.624], [2.343, 3.314, 2.328], [5.742, 10.525, 7.277], [6.419, 3.486, 5.899], [0.485, 7.57, 1.337], [2.677, 6.523, 4.098], [9.034, 1.003, 10.327], [10.489, 5.84, 3.311], [8.013, 3.264, 3.695], [3.16, 5.685, 1.359], [2.219, 5.913, 6.879], [6.354, 1.787, 9.676], [1.172, 2.271, 10.481], [2.5, 0.628, 2.098], [1.297, 3.34, 7.361], [4.854, 2.399, 3.111], [5.601, 7.982, 5.847], [9.114, 9.045, 1.626], [8.724, 6.257, 0.495], [4.647, 9.229, 3.387], [7.476, 9.651, 9.653], [2.417, 7.331, 9.457], [3.38, 0.213, 9.271], [3.352, 4.499, 9.278], [4.208, 2.491, 7.242], [4.76, 5.64, 7.235]], "Sn": [[9.324, 7.084, 2.225], [0.51, 9.555, 1.472], [3.149, 4.189, 7.296], [3.271, 4.778, 3.323], [4.754, 2.319, 5.223], [2.383, 3.863, 0.282], [7.545, 7.616, 4.858], [5.874, 3.746, 10.316], [8.076, 2.249, 5.463], [6.421, 8.877, 8.06]], "Zn": [[4.888, 1.143, 8.437], [9.443, 9.793, 9.615], [0.178, 4.927, 6.823], [8.193, 2.543, 8.767], [6.797, 2.067, 2.678], [9.789, 4.108, 3.616], [2.062, 10.495, 5.611], [4.991, 6.537, 1.647], [6.873, 4.7, 2.914], [7.057, 7.034, 10.5], [4.219, 6.427, 9.161], [9.398, 10.346, 6.661]]}}, "run_times": ["melt and quench on the learned potential PET-MAD-S 1.6 (with VASP's single points, to correct its pressure), 6 runs (96 to 101 atoms): 2,864 to 6,269 s each on 16 vCPUs (AMD EPYC).", "r²SCAN+rVV10 relaxation in VASP, 6 runs (96 to 101 atoms): 721 to 3,405 s each on 16 vCPUs (AMD EPYC, Intel Xeon).", "r²SCAN response to a field in VASP, 4 runs (96 to 101 atoms): 1,874 to 4,431 s each on 16 vCPUs (AMD EPYC).", "r²SCAN+rVV10 force constants in VASP, 4 runs (96 to 101 atoms): 1,393 to 2,643 s each on 16 vCPUs (AMD EPYC, Intel Xeon).", "r²SCAN+rVV10 elastic constants in VASP, 6 runs (96 to 101 atoms): 3,011 to 5,596 s each on 16 vCPUs (AMD EPYC).", "HSE06 levels in VASP, 4 runs (96 to 101 atoms): 373 to 574 s each on 16 vCPUs (AMD EPYC).", "r²SCAN optical spectrum in VASP, 4 runs (96 to 101 atoms): 1,130 to 3,403 s each on 16 vCPUs (AMD EPYC, Intel Xeon)."]}